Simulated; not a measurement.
{"formula": "C8H8O4F2", "space_group": "P-1", "property": "effective masses", "method": {"name": "r²SCAN+rVV10 without spin–orbit coupling or phonons, as the bare bands' conductivity masses, averaged over each edge's carriers at 300 K", "program": "The DFT code and BoltzTraP2 26.3.1"}, "notes": ["A carrier's mass is the harmonic mean over directions.", "The distance to the next band is the least at one k-point, among the states within 0.1 eV of the edge.", "Coordinates of k are in the reciprocal axes of the conventional cell.", "The remaining notes are on the crystal's structure and ground state.", "In a crystal of molecules, the gap in r²SCAN+rVV10 was typically 35 to 45% narrower than by G₀W₀ in our tests."], "caution": "Some of these results are doubtful; see the notes after them.", "values": {"electron_mass_mₑ": 2.2, "electron_masses_by_direction_mₑ": {"at 14° from [1−11]": 0.99, "at 19° from [111]": 4.0, "at 10° from [10−1]": 12}, "electron_density_of_states_mass_mₑ": 3.2, "effective_density_of_conduction_states_at_300_K_per_cm3": 1.4e+20, "conduction_bottom_at": "Γ", "distance_to_the_next_conduction_band_eV": 2.12, "hole_mass_mₑ": 3.6, "hole_masses_by_direction_mₑ": {"at 14° from a": 1.5, "at 12° from c": 8.5, "at 12° from the normal to the ac plane": 20}, "hole_density_of_states_mass_mₑ": 6.5, "effective_density_of_valence_states_at_300_K_per_cm3": 4.2e+20, "valence_top_at": "zone-boundary point k = (0, 0.5, 0)", "distance_to_the_next_valence_band_eV": 0.94}, "structure": {"cell": {"a": 5.5, "b": 6.356, "c": 6.176, "alpha": 104.88, "beta": 106.74, "gamma": 95.74}, "sites": [["C", "2i", 0.0589, 0.4128, 0.033], ["C", "2i", 0.167, 0.8261, 0.5889], ["C", "2i", 0.3103, 0.4423, 0.1581], ["C", "2i", 0.439, 0.2651, 0.2257], ["H", "2i", -0.0281, 0.7353, 0.4873], ["H", "2i", 0.0542, 0.7524, 0.0186], ["H", "2i", 0.1686, 0.953, 0.7463], ["H", "2i", 0.2546, 0.9001, 0.4818], ["O", "2i", 0.3262, 0.0771, 0.1815], ["O", "2i", 0.309, 0.6621, 0.6602], ["F", "2i", 0.4647, 0.6416, 0.2283]], "relaxed_in": "r²SCAN+rVV10", "starting_structure": "a measured one from the Crystallography Open Database"}, "ground_state": {"method": "r²SCAN+rVV10", "program": "dft", "energy_above_hull_meV_per_atom": 305, "magnetic_order": "none"}, "notes_on_the_results": {"notes": ["The remaining notes are on the crystal's structure and ground state.", "Its volume ends 10% smaller and its cell's c ends 6% shorter than in the measured structure from which it began. The calculation leaves out thermal and zero-point expansion."], "on_the_method": {"known_error": "We have no test on crystals of molecules or on bands as narrow as its holes', whose masses depend strongly on the functional, and whose real carriers often hop as small polarons."}}, "run_times": {"this_property": ["r²SCAN+rVV10 single point with band energies, 5 runs (22 atoms, 48 k-points): from 7 s (bands at 299 k-points) to 11 s (bands at 148 k-points) on 16 vCPUs (AMD EPYC), summing to 44 s.", "BoltzTraP2, band interpolation and Boltzmann transport (22 atoms, 2 bands, 677 irreducible k-points): 11 s on 4 vCPUs (AMD EPYC).", "Together these used 12 vCPU-minutes."]}}